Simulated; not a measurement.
{"material": "Ta(110) on C-ended WC(0001) (tungsten carbide structure)", "family": "metal films on ceramics with which they would react", "design": {"metal": "Ta(110)", "substrate": "WC(0001):C"}, "interface": "Ta(110) on C-ended WC(0001) (tungsten carbide structure)", "metal_structure": "bcc", "model": "A clean film on a clean face, at 0 K. It is strained to a common cell with at least six of its atoms to a layer, and never to a smaller one or a multiple of that, even where the two lattices match, so it usually meets the face at many different sites. The work of adhesion is the work to part them, or twice the metal's surface energy if that is less. The contact angle follows from it by the Young–Dupré equation.", "method": "r²SCAN+rVV10 with PAW at 450 eV, in the DFT code. The learned potential PET-MAD searched for the face's reconstruction and the film's placing, and DFT relaxed the lowest that it found, with the ceramic's lower half held and the film's outer layers rigid. There is no dipole correction. Each material's crystal and surface energy, and an insulator's band edges, were calculated once beforehand, and aren't among this design's timed runs.", "check_against_measurements": {"summary": "This method failed its check. On 45 pairs that would react, changes in the work of adhesion were 1.3 J/m² from those of liquid drops, mostly read at second hand, where 0.45 was allowed and predicting none gives 0.94. Under half of the large changes had the right sign. The drops' works were divided by 0.78, for temperature. A real drop lies on the products of its reaction, while this film lies on the unreacted crystal. The angle was not scored, and the height and any barrier are unchecked.", "properties": {}}, "work_of_adhesion_J_per_m2": 5.72, "work_to_part_J_per_m2": 8.58, "work_to_part_before_sides_relax_J_per_m2": 10.35, "work_to_part_by_PET_MAD_J_per_m2": 8.57, "given_back_as_sides_relax_J_per_m2": {"film": 0.37, "ceramic": 1.4}, "contact_angle_degrees": 0, "metal_surface_energy_J_per_m2": 2.86, "ceramic_surface_energy_mean_of_both_faces_J_per_m2": 5.39, "first_layer_above_highest_ceramic_atom_angstrom": 1.44, "first_layer_to_nearest_ceramic_atom": {"Ta–W": {"least_angstrom": 2.91, "mean_angstrom": 3.04, "film_atoms": 11, "film_atoms_near_the_least": 10, "near_means_within_angstrom": 0.35}, "Ta–C": {"least_angstrom": 1.94, "mean_angstrom": 2.05, "film_atoms": 11, "film_atoms_near_the_least": 11, "near_means_within_angstrom": 0.35}}, "in_the_top_angstrom_of_a_cell_of_the_bare_face": "1 C", "area_angstrom2": 87.8, "film_principal_strains": [0.0528, -0.0127], "angle_as_laid_between_film_shortest_in_plane_bond_and_face_shortest_repeat_degrees": 13.9, "k_mesh": [3, 3, 1], "structure_relaxed_by_PET_MAD": {"cell_angstrom": [[-4.36, -7.552, 0.0], [8.72, -5.035, 0.0], [0.0, 0.0, 26.576]], "elements": ["W", "W", "W", "W", "W", "W", "W", "W", "W", "W", "W", "W", "C", "C", "C", "C", "C", "C", "C", "C", "C", "C", "C", "C", "W", "W", "W", "W", "W", "W", "W", "W", "W", "W", "W", "W", "C", "C", "C", "C", "C", "C", "C", "C", "C", "C", "C", "C", "W", "W", "W", "W", "W", "W", "W", "W", "W", "W", "W", "W", "C", "C", "C", "C", "C", "C", "C", "C", "C", "C", "C", "C", "Ta", "Ta", "Ta", "Ta", "Ta", "Ta", "Ta", "Ta", "Ta", "Ta", "Ta", "Ta", "Ta", "Ta", "Ta", "Ta", "Ta", "Ta", "Ta", "Ta", "Ta", "Ta", "Ta", "Ta", "Ta", "Ta", "Ta", "Ta", "Ta", "Ta", "Ta", "Ta", "Ta", "Ta", "Ta", "Ta", "Ta", "Ta", "Ta", "Ta", "Ta", "Ta", "Ta", "Ta"], "positions_angstrom": [[-1.454, -7.552, 5.5], [-2.907, -5.035, 5.5], [2.906, -10.07, 5.5], [1.453, -7.552, 5.5], [-0.0, -5.035, 5.5], [-1.454, -2.518, 5.5], [4.36, -7.552, 5.5], [2.906, -5.035, 5.5], [1.453, -2.518, 5.5], [-0.0, -0.0, 5.5], [5.813, -5.035, 5.5], [4.36, -2.518, 5.5], [-1.454, -5.874, 6.859], [5.813, -8.391, 6.859], [2.906, -8.391, 6.859], [1.453, -5.874, 6.859], [-0.0, -3.357, 6.859], [7.266, -5.874, 6.859], [4.36, -5.874, 6.859], [2.906, -3.357, 6.859], [1.453, -0.839, 6.859], [4.36, -10.908, 6.859], [5.813, -3.357, 6.859], [-0.0, -8.391, 6.859], [-1.453, -7.552, 8.296], [-2.907, -5.034, 8.296], [2.907, -10.069, 8.296], [1.453, -7.552, 8.296], [0.0, -5.034, 8.296], [-1.453, -2.517, 8.296], [4.36, -7.552, 8.296], [2.907, -5.034, 8.296], [1.453, -2.517, 8.296], [0.0, 0.0, 8.296], [5.813, -5.034, 8.296], [4.36, -2.517, 8.296], [-1.456, -5.872, 9.712], [5.815, -8.373, 9.712], [2.894, -8.376, 9.691], [1.441, -5.881, 9.691], [0.002, -3.35, 9.719], [7.299, -5.874, 9.728], [4.378, -5.872, 9.69], [2.905, -3.367, 9.711], [1.45, -0.847, 9.728], [4.38, -10.908, 9.709], [5.813, -3.352, 9.692], [-0.034, -8.402, 9.707], [-1.486, -7.545, 11.178], [5.84, -10.016, 11.167], [2.922, -10.031, 11.136], [1.382, -7.564, 11.135], [0.013, -5.044, 11.163], [7.274, -7.532, 11.22], [4.336, -7.534, 11.17], [2.923, -5.096, 11.13], [1.464, -2.544, 11.197], [8.745, -5.007, 11.208], [5.855, -5.023, 11.159], [4.336, -2.539, 11.181], [-1.386, -5.836, 12.53], [5.679, -8.299, 12.533], [2.699, -8.297, 12.446], [1.471, -5.972, 12.54], [-0.008, -3.458, 12.489], [7.362, -5.794, 12.57], [4.395, -5.814, 12.449], [2.926, -3.612, 12.461], [1.508, -0.893, 12.575], [4.43, -10.764, 12.471], [5.894, -3.325, 12.342], [-0.139, -8.42, 12.555], [3.812, -11.807, 14.095], [4.443, -14.544, 13.921], [1.114, -10.94, 14.248], [1.489, -14.04, 13.86], [2.172, -17.006, 14.046], [6.855, -12.258, 14.08], [-1.47, -9.919, 14.026], [-1.278, -12.913, 14.024], [3.888, -8.943, 13.904], [-3.99, -12.46, 14.067], [1.139, -7.797, 14.051], [5.195, -10.496, 16.395], [5.561, -13.402, 16.426], [2.483, -9.726, 16.381], [2.729, -12.776, 16.438], [3.214, -15.691, 16.371], [-0.727, -6.077, 16.446], [-0.292, -8.998, 16.45], [-0.012, -12.04, 16.464], [0.424, -15.05, 16.36], [-2.722, -11.261, 16.387], [-2.309, -14.256, 16.468], [4.002, -11.563, 18.746], [4.398, -14.538, 18.746], [1.227, -10.876, 18.746], [1.623, -13.851, 18.746], [2.02, -16.826, 18.746], [6.776, -12.249, 18.746], [-1.548, -10.19, 18.746], [-1.151, -13.165, 18.746], [3.605, -8.588, 18.746], [-3.926, -12.478, 18.746], [0.83, -7.901, 18.746], [5.191, -10.418, 21.076], [5.587, -13.393, 21.076], [2.416, -9.732, 21.076], [2.812, -12.707, 21.076], [3.209, -15.682, 21.076], [-0.755, -6.07, 21.076], [-0.359, -9.045, 21.076], [0.038, -12.02, 21.076], [0.434, -14.995, 21.076], [-2.737, -11.334, 21.076], [-2.34, -14.309, 21.076]]}, "structure_relaxed_by_DFT": {"cell_angstrom": [[-4.36, -7.552, 0.0], [8.72, -5.035, 0.0], [0.0, 0.0, 26.576]], "elements": ["W", "W", "W", "W", "W", "W", "W", "W", "W", "W", "W", "W", "C", "C", "C", "C", "C", "C", "C", "C", "C", "C", "C", "C", "W", "W", "W", "W", "W", "W", "W", "W", "W", "W", "W", "W", "C", "C", "C", "C", "C", "C", "C", "C", "C", "C", "C", "C", "W", "W", "W", "W", "W", "W", "W", "W", "W", "W", "W", "W", "C", "C", "C", "C", "C", "C", "C", "C", "C", "C", "C", "C", "Ta", "Ta", "Ta", "Ta", "Ta", "Ta", "Ta", "Ta", "Ta", "Ta", "Ta", "Ta", "Ta", "Ta", "Ta", "Ta", "Ta", "Ta", "Ta", "Ta", "Ta", "Ta", "Ta", "Ta", "Ta", "Ta", "Ta", "Ta", "Ta", "Ta", "Ta", "Ta", "Ta", "Ta", "Ta", "Ta", "Ta", "Ta", "Ta", "Ta", "Ta", "Ta", "Ta", "Ta"], "positions_angstrom": [[-1.454, -7.552, 5.5], [-2.907, -5.035, 5.5], [2.906, -10.07, 5.5], [1.453, -7.552, 5.5], [-0.0, -5.035, 5.5], [-1.454, -2.518, 5.5], [4.36, -7.552, 5.5], [2.906, -5.035, 5.5], [1.453, -2.518, 5.5], [-0.0, -0.0, 5.5], [5.813, -5.035, 5.5], [4.36, -2.518, 5.5], [-1.454, -5.874, 6.859], [5.813, -8.391, 6.859], [2.906, -8.391, 6.859], [1.453, -5.874, 6.859], [-0.0, -3.357, 6.859], [7.266, -5.874, 6.859], [4.36, -5.874, 6.859], [2.906, -3.357, 6.859], [1.453, -0.839, 6.859], [4.36, -10.908, 6.859], [5.813, -3.357, 6.859], [-0.0, -8.391, 6.859], [-1.453, -7.552, 8.296], [-2.907, -5.034, 8.296], [2.907, -10.069, 8.296], [1.453, -7.552, 8.296], [0.0, -5.034, 8.296], [-1.453, -2.517, 8.296], [4.36, -7.552, 8.296], [2.907, -5.034, 8.296], [1.453, -2.517, 8.296], [0.0, 0.0, 8.296], [5.813, -5.034, 8.296], [4.36, -2.517, 8.296], [-1.46, -5.867, 9.693], [5.816, -8.373, 9.693], [2.901, -8.378, 9.672], [1.443, -5.881, 9.673], [-0.004, -3.348, 9.699], [7.294, -5.872, 9.703], [4.383, -5.868, 9.674], [2.909, -3.367, 9.698], [1.444, -0.851, 9.703], [4.37, -10.903, 9.692], [5.814, -3.353, 9.676], [-0.032, -8.402, 9.686], [-1.488, -7.545, 11.14], [5.828, -10.024, 11.137], [2.918, -10.035, 11.105], [1.386, -7.555, 11.103], [0.007, -5.056, 11.13], [7.27, -7.54, 11.176], [4.338, -7.53, 11.13], [2.918, -5.1, 11.094], [1.461, -2.554, 11.172], [8.75, -5.012, 11.171], [5.859, -5.026, 11.126], [4.343, -2.536, 11.166], [-1.424, -5.858, 12.472], [5.699, -8.295, 12.486], [2.73, -8.289, 12.408], [1.454, -5.982, 12.486], [-0.007, -3.462, 12.452], [7.372, -5.822, 12.529], [4.4, -5.823, 12.397], [2.956, -3.603, 12.425], [1.518, -0.915, 12.54], [4.38, -10.78, 12.416], [5.878, -3.33, 12.291], [-0.157, -8.391, 12.512], [3.837, -11.83, 14.065], [4.46, -14.546, 13.872], [1.132, -10.96, 14.191], [1.479, -14.038, 13.786], [2.272, -17.009, 13.97], [6.893, -12.274, 14.038], [-1.457, -9.954, 14.009], [-1.268, -12.992, 13.975], [3.953, -8.991, 13.807], [-3.921, -12.464, 14.019], [1.154, -7.883, 14.01], [5.242, -10.504, 16.293], [5.575, -13.395, 16.349], [2.522, -9.753, 16.286], [2.73, -12.761, 16.346], [3.213, -15.672, 16.31], [-0.701, -6.094, 16.357], [-0.276, -9.021, 16.358], [-0.022, -12.063, 16.352], [0.424, -15.064, 16.281], [-2.727, -11.252, 16.314], [-2.282, -14.278, 16.375], [4.016, -11.568, 18.595], [4.412, -14.543, 18.595], [1.241, -10.882, 18.595], [1.638, -13.856, 18.595], [2.034, -16.831, 18.595], [6.79, -12.255, 18.595], [-1.533, -10.195, 18.595], [-1.137, -13.17, 18.595], [3.62, -8.593, 18.595], [-3.912, -12.483, 18.595], [0.845, -7.907, 18.595], [5.205, -10.424, 20.925], [5.601, -13.399, 20.925], [2.43, -9.737, 20.925], [2.827, -12.712, 20.925], [3.223, -15.687, 20.925], [-0.74, -6.076, 20.925], [-0.344, -9.051, 20.925], [0.052, -12.026, 20.925], [0.449, -15.001, 20.925], [-2.722, -11.339, 20.925], [-2.326, -14.314, 20.925]]}, "work_of_adhesion_is_capped": "The calculated work to part is larger than the metal's own work of cohesion, so the work of adhesion is the latter. The work to part is the interface's, and a margin of under about 0.1 J/m² doesn't settle which would break first.", "notes_on_the_results": {"warnings": ["The ceramic's top, from which the height is taken, is at its highest C, and 0.27 Å above the bare face's. Of the atoms in its outer 1 Å, 11 of 12 C have risen by 0.12 to 0.27 Å. The rest have kept their heights within 0.1 Å.", "By PET-MAD's energies of known phases, these two would react, by 0.43 eV an atom. This is their contact before any new phase has grown."]}, "run_times": ["search of a film's placings with PET-MAD (116 atoms): 152 s on 16 vCPUs (AMD EPYC).", "r²SCAN+rVV10 relaxation of a slab, 6 runs (44 to 116 atoms): 56 to 1,047 s each on 16 vCPUs (AMD EPYC, Intel Xeon)."]}